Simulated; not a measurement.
{"material": "amorphous Al₀.₉Ti₀.₁O₀.₉₄N₀.₄ on GaSb", "family": "amorphous insulators on silicon, germanium and other cubic channels", "design": {"channel": "GaSb", "host": "Al", "guest": "Ti", "share": 0.1, "nitrogen": 0.3}, "what": "one cell of amorphous Al₀.₉Ti₀.₁O₀.₉₄N₀.₄", "formula": "Al47Ti5N21O49", "method": "Quenched from the melt with the learned potential PET-MAD, which also gave the vibrations, and relaxed with its cell in r²SCAN (our DFT code). The gap with vibrations is from one snapshot, so its difference from the gap at rest is noisy. A gap is at Γ. It passes over one filled level for every 20 anions, and up to as many empty ones that are spread over fewer than ten atoms. The number of empty levels that are passed over is 4 in r²SCAN, 4 in HSE06, and in dielectric-dependent PBE0 4 at rest and 3 in the snapshot. So those four gaps may not all end on the same level. With 3 empty levels passed over in each, and the same filled ones, the gaps would be 3.38, 4.48, 5.60 and 5.55 eV. Our DFT code is version 0.2.0, and VASP is version 6.6.1, in our patched build r10. PET-MAD gives forces in two ways, as the gradient of its energy and by a quicker direct prediction, which needn't agree with it. This cell was quenched with the gradient, and the glasses in the method's own check against measurements with the direct forces. The optical permittivity is from r²SCAN in VASP.", "check_against_measurements": {"summary": "This method failed its check, against internal photoemission from one group on 12 channels and photoemission from seven groups on silicon. Between channels, a change in the insulator's conduction edge over the channel's valence edge was 0.68 eV off (root mean square), where 0.5 was allowed and predicting no change gives 0.70. A change of insulator was 0.69 eV off for electrons, against 0.64, and 0.87 for holes, against 0.92. Without silica, both were about twice as far off as predicting no change. Against internal photoemission, the conduction edges of insulators other than silica lay 0.5 eV too low on silicon, on average, and 0.5 eV too high on germanium. Barriers for holes were 0.7 eV too high on average, and Al₂O₃'s and HfO₂'s on silicon 0.9 to 2.3 eV too high. Nine of the alloy channels weren't compared, SiGe among them. The channel's gap, which the barrier for electrons subtracts, is unchecked, as are the density, the permittivity and the bonds.", "properties": {}}, "caveats": ["By our own rule, a cell is partly crystallised if its cations' strongest Bragg peak is over half a perfect crystal's. Glassy ones have 0.15 to 0.4 of it, and some lie between.", "The hybrid's gaps of these glasses can miss those of real films by about 2 eV either way. Silica's is 9.9 eV against a measured 8.9 (Afanas'ev and Stesmans, 2000)."], "quench_ps": 13.8, "partly_crystallised": false, "density_g_cm3": 3.105, "optical_permittivity_zz": 3.468, "gap_ev": {"r2scan": 3.405, "hse06": 4.529, "dielectric_dependent_pbe0": 5.656, "dielectric_dependent_pbe0_with_vibrations": 5.546}, "cations": {"Al": {"anions_around": 4.34, "median_bond_angstrom": 1.83}, "Ti": {"anions_around": 5.0, "median_bond_angstrom": 1.952}}, "largest_force_left_ev_angstrom": 0.027, "structure_from_learned_potential": {"lattice_angstrom": [[11.149, 0.0, 0.0], [0.0, 11.149, 0.0], [0.0, 0.0, 11.149]], "sites_fractional": [["O", 0.2214, 0.6689, 0.0879], ["O", 0.9514, 0.193, 0.4177], ["O", 0.5014, 0.4863, 0.4048], ["O", 0.3446, 0.0913, 0.817], ["Al", 0.8202, 0.1081, 0.4055], ["O", 0.8072, 0.7599, 0.1639], ["Al", 0.8217, 0.1638, 0.6854], ["O", 0.9978, 0.5998, 0.0443], ["Al", 0.5517, 0.4437, 0.7967], ["N", 0.3984, 0.7468, 0.2234], ["O", 0.7677, 0.6853, 0.8018], ["O", 0.8979, 0.5496, 0.6578], ["Al", 0.2306, 0.7956, 0.8302], ["N", 0.911, 0.0561, 0.0123], ["Al", 0.4901, 0.6736, 0.9171], ["O", 0.1349, 0.2253, 0.8231], ["Al", 0.3824, 0.2844, 0.8388], ["Al", 0.4127, 0.7118, 0.6413], ["Al", 0.073, 0.9705, 0.0135], ["Al", 0.1752, 0.141, 0.2348], ["Al", 0.248, 0.9079, 0.5571], ["Ti", 0.258, 0.3749, 0.3124], ["Al", 0.6105, 0.4858, 0.5182], ["Al", 0.0439, 0.0704, 0.4829], ["O", 0.4717, 0.7655, 0.5003], ["Al", 0.407, 0.9732, 0.7232], ["Al", 0.5564, 0.9394, 0.0008], ["O", 0.9674, 0.7625, 0.6865], ["Al", 0.8216, 0.6916, 0.6343], ["O", 0.1415, 0.1224, 0.0765], ["O", 0.3507, 0.7539, 0.9331], ["Al", 0.6195, 0.9871, 0.2884], ["O", 0.8034, 0.4882, 0.0152], ["N", 0.8901, 0.9604, 0.4377], ["Ti", 0.2553, 0.5155, 0.7592], ["O", 0.113, 0.177, 0.5975], ["Al", 0.7465, 0.549, 0.8727], ["Al", 0.0617, 0.2929, 0.6994], ["N", 0.3386, 0.0481, 0.577], ["N", 0.1253, 0.9194, 0.8595], ["O", 0.9676, 0.8495, 0.0449], ["O", 0.3268, 0.5818, 0.6305], ["Al", 0.9623, 0.7254, 0.1348], ["Al", 0.7044, 0.2548, 0.2036], ["N", 0.6678, 0.8293, 0.3472], ["O", 0.7492, 0.153, 0.8251], ["O", 0.8656, 0.2686, 0.2131], ["N", 0.1895, 0.5386, 0.3118], ["O", 0.394, 0.9529, 0.0452], ["O", 0.7168, 0.4405, 0.7626], ["N", 0.6596, 0.9431, 0.135], ["Al", 0.3163, 0.8165, 0.0878], ["Al", 0.524, 0.4968, 0.2564], ["O", 0.5414, 0.2887, 0.8384], ["O", 0.3154, 0.1803, 0.3028], ["O", 0.989, 0.3191, 0.0168], ["N", 0.5896, 0.5387, 0.936], ["O", 0.3327, 0.2835, 0.6887], ["N", 0.1542, 0.6426, 0.8209], ["Al", 0.2453, 0.147, 0.6873], ["Al", 0.1389, 0.8763, 0.2932], ["Al", 0.1538, 0.4667, 0.5248], ["Al", 0.3749, 0.0958, 0.9813], ["N", 0.2752, 0.3716, 0.469], ["Al", 0.8045, 0.9636, 0.5855], ["Ti", 0.0389, 0.5923, 0.3661], ["Al", 0.4066, 0.3468, 0.5612], ["O", 0.8651, 0.7026, 0.4682], ["O", 0.2566, 0.8525, 0.4062], ["N", 0.1218, 0.4431, 0.6844], ["O", 0.3808, 0.4729, 0.1744], ["N", 0.9014, 0.0162, 0.7137], ["N", 0.0206, 0.7554, 0.2872], ["O", 0.905, 0.2956, 0.6864], ["Al", 0.0438, 0.6168, 0.6809], ["O", 0.1139, 0.0319, 0.3364], ["Al", 0.4109, 0.8307, 0.3618], ["Al", 0.3372, 0.4148, 0.0221], ["Al", 0.3945, 0.1103, 0.4274], ["Al", 0.8146, 0.912, 0.0627], ["O", 0.5133, 0.4365, 0.6378], ["N", 0.7235, 0.3705, 0.5052], ["O", 0.9463, 0.4821, 0.2459], ["Al", 0.6371, 0.1995, 0.9212], ["Al", 0.8423, 0.0289, 0.8661], ["N", 0.3152, 0.8342, 0.6902], ["Al", 0.9709, 0.3322, 0.3285], ["O", 0.6158, 0.6074, 0.1884], ["O", 0.5341, 0.9326, 0.8105], ["Al", 0.6596, 0.5011, 0.0777], ["O", 0.0171, 0.4284, 0.4482], ["O", 0.4693, 0.9845, 0.3538], ["O", 0.5237, 0.6988, 0.759], ["Al", 0.6466, 0.2281, 0.4793], ["Al", 0.0283, 0.9083, 0.7226], ["O", 0.1161, 0.2893, 0.2618], ["Al", 0.6321, 0.7639, 0.4942], ["O", 0.4881, 0.2301, 0.4842], ["N", 0.7102, 0.8377, 0.6265], ["Al", 0.9427, 0.4572, 0.0896], ["O", 0.1832, 0.9003, 0.1408], ["O", 0.7271, 0.2351, 0.0458], ["Ti", 0.6577, 0.8163, 0.7839], ["O", 0.6724, 0.6236, 0.5564], ["Al", 0.1454, 0.264, 0.9795], ["O", 0.5359, 0.0996, 0.9788], ["Ti", 0.8539, 0.8122, 0.3569], ["O", 0.6162, 0.3857, 0.1848], ["Al", 0.2953, 0.6182, 0.2162], ["N", 0.7366, 0.114, 0.5568], ["N", 0.6781, 0.1453, 0.3233], ["Al", 0.8869, 0.2068, 0.0629], ["Al", 0.1399, 0.5924, 0.9787], ["O", 0.1028, 0.6228, 0.5245], ["O", 0.1793, 0.4388, 0.0061], ["O", 0.5755, 0.7751, 0.006], ["Al", 0.6403, 0.77, 0.1753], ["O", 0.0984, 0.9464, 0.5783], ["N", 0.3793, 0.4584, 0.8652], ["N", 0.3241, 0.2526, 0.9943], ["O", 0.7482, 0.9078, 0.9087], ["Al", 0.8149, 0.4174, 0.634]]}, "structure_after_r2scan": {"lattice_angstrom": [[11.414, -0.013, -0.275], [-0.013, 11.168, -0.14], [-0.275, -0.14, 10.857]], "sites_fractional": [["O", 0.2158, 0.6711, 0.0912], ["O", 0.9508, 0.1938, 0.417], ["O", 0.4996, 0.4905, 0.4015], ["O", 0.3407, 0.0866, 0.8222], ["Al", 0.8191, 0.1133, 0.4047], ["O", 0.8079, 0.76, 0.1607], ["Al", 0.825, 0.1653, 0.6889], ["O", 0.9939, 0.5989, 0.0336], ["Al", 0.5557, 0.4401, 0.7994], ["N", 0.3986, 0.7456, 0.2235], ["O", 0.764, 0.6837, 0.8007], ["O", 0.8974, 0.5481, 0.6601], ["Al", 0.2306, 0.7949, 0.8297], ["N", 0.91, 0.0563, 0.018], ["Al", 0.4886, 0.6715, 0.9157], ["O", 0.1372, 0.2248, 0.8161], ["Al", 0.3857, 0.2863, 0.847], ["Al", 0.4059, 0.7088, 0.635], ["Al", 0.0726, 0.9677, 0.014], ["Al", 0.1734, 0.1364, 0.2347], ["Al", 0.2423, 0.9074, 0.5564], ["Ti", 0.2631, 0.3704, 0.3147], ["Al", 0.6075, 0.4852, 0.5202], ["Al", 0.0402, 0.0676, 0.4788], ["O", 0.4725, 0.7653, 0.5003], ["Al", 0.4036, 0.971, 0.7267], ["Al", 0.5494, 0.9413, 0.002], ["O", 0.9628, 0.7628, 0.6897], ["Al", 0.8194, 0.6906, 0.6372], ["O", 0.1424, 0.1212, 0.0711], ["O", 0.3511, 0.7489, 0.9352], ["Al", 0.6192, 0.9885, 0.2883], ["O", 0.8024, 0.4889, 0.0198], ["N", 0.888, 0.964, 0.4347], ["Ti", 0.255, 0.5177, 0.7613], ["O", 0.1161, 0.1752, 0.5892], ["Al", 0.7457, 0.5506, 0.8745], ["Al", 0.0645, 0.2939, 0.6874], ["N", 0.3359, 0.0449, 0.5785], ["N", 0.1263, 0.9151, 0.8617], ["O", 0.9656, 0.8515, 0.0476], ["O", 0.3155, 0.5788, 0.6201], ["Al", 0.958, 0.7239, 0.1296], ["Al", 0.7059, 0.2601, 0.2033], ["N", 0.6688, 0.8313, 0.3468], ["O", 0.7448, 0.1462, 0.8224], ["O", 0.865, 0.2755, 0.2154], ["N", 0.2005, 0.5391, 0.3217], ["O", 0.394, 0.9537, 0.0503], ["O", 0.719, 0.4354, 0.765], ["N", 0.6647, 0.9448, 0.1334], ["Al", 0.3156, 0.8166, 0.0894], ["Al", 0.525, 0.5032, 0.252], ["O", 0.5407, 0.2874, 0.84], ["O", 0.3132, 0.1739, 0.3043], ["O", 0.9885, 0.3164, 0.0146], ["N", 0.5942, 0.5432, 0.9335], ["O", 0.3357, 0.2774, 0.6926], ["N", 0.1529, 0.644, 0.819], ["Al", 0.2435, 0.146, 0.6902], ["Al", 0.1358, 0.8739, 0.2899], ["Al", 0.1764, 0.4845, 0.524], ["Al", 0.3728, 0.0983, 0.9898], ["N", 0.2807, 0.3672, 0.4725], ["Al", 0.8033, 0.9641, 0.583], ["Ti", 0.049, 0.5903, 0.362], ["Al", 0.4098, 0.3365, 0.569], ["O", 0.858, 0.7074, 0.4704], ["O", 0.2569, 0.8525, 0.4027], ["N", 0.1281, 0.4431, 0.6815], ["O", 0.3793, 0.4787, 0.1738], ["N", 0.9047, 0.0184, 0.7151], ["N", 0.02, 0.7531, 0.2883], ["O", 0.9092, 0.296, 0.6877], ["Al", 0.0403, 0.6181, 0.6799], ["O", 0.1089, 0.0299, 0.3329], ["Al", 0.4088, 0.8338, 0.3628], ["Al", 0.3305, 0.419, 0.023], ["Al", 0.3941, 0.1041, 0.4308], ["Al", 0.8155, 0.9151, 0.065], ["O", 0.5116, 0.4388, 0.6391], ["N", 0.7175, 0.3702, 0.5065], ["O", 0.9579, 0.4834, 0.2426], ["Al", 0.6347, 0.1917, 0.9191], ["Al", 0.8416, 0.0255, 0.8657], ["N", 0.3124, 0.8311, 0.6895], ["Al", 0.9802, 0.3311, 0.3296], ["O", 0.6181, 0.6114, 0.1892], ["O", 0.5331, 0.9325, 0.8153], ["Al", 0.6629, 0.5024, 0.0798], ["O", 0.0343, 0.4314, 0.4482], ["O", 0.4727, 0.9837, 0.3559], ["O", 0.518, 0.6981, 0.7554], ["Al", 0.6452, 0.2265, 0.4774], ["Al", 0.0271, 0.9081, 0.722], ["O", 0.1187, 0.2861, 0.2616], ["Al", 0.6303, 0.7629, 0.4923], ["O", 0.4902, 0.2231, 0.4902], ["N", 0.7092, 0.8419, 0.6291], ["Al", 0.945, 0.4571, 0.0833], ["O", 0.1847, 0.9014, 0.1403], ["O", 0.7283, 0.2364, 0.0432], ["Ti", 0.655, 0.8146, 0.7842], ["O", 0.673, 0.6239, 0.5548], ["Al", 0.1448, 0.2622, 0.9774], ["O", 0.5314, 0.1034, 0.9849], ["Ti", 0.8526, 0.8117, 0.356], ["O", 0.6162, 0.3895, 0.1829], ["Al", 0.2961, 0.6197, 0.2205], ["N", 0.739, 0.1145, 0.5543], ["N", 0.6767, 0.149, 0.319], ["Al", 0.8852, 0.2094, 0.0632], ["Al", 0.1344, 0.5938, 0.977], ["O", 0.1003, 0.6316, 0.5282], ["O", 0.1761, 0.4399, 0.9992], ["O", 0.5747, 0.7773, 0.0051], ["Al", 0.6453, 0.7726, 0.1716], ["O", 0.0963, 0.9438, 0.5773], ["N", 0.3813, 0.4602, 0.8695], ["N", 0.3227, 0.2558, 0.0003], ["O", 0.7536, 0.9031, 0.9038], ["Al", 0.8144, 0.4156, 0.6375]]}, "run_times": ["r²SCAN and HSE06 on the channel's crystal in our DFT code (8 atoms): 64 s on 16 vCPUs (AMD EPYC).", "melt and quench of the insulator on the channel with PET-MAD, 10 runs (291 atoms): 600 to 1,730 s each on 16 vCPUs (AMD EPYC, Intel Xeon).", "r²SCAN relaxation of the stack in our DFT code, 10 runs (291 atoms): 300 to 833 s each on 16 vCPUs (AMD EPYC, Intel Xeon).", "melt, quench and vibrations of the glass with PET-MAD, on its energy's gradient, 6 runs (122 atoms): 3,629 to 4,636 s each on 4 vCPUs (AMD EPYC).", "r²SCAN relaxation of the glass in our DFT code, 6 runs (122 atoms): 87 to 305 s each on 16 vCPUs (AMD EPYC, Intel Xeon).", "levels of the glass in our DFT code, once with HSE06 and twice with dielectric-dependent PBE0, 6 runs (122 atoms): 196 to 370 s each on 16 vCPUs (AMD EPYC, Intel Xeon)."]}